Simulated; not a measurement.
{"formula": "Na3Sn2ClF6", "space_group": "R-3c", "property": "the gap in a hybrid that is tuned to an exact condition in this crystal", "method": {"name": "an optimally tuned hybrid, starting from the crystal as relaxed in r²SCAN", "program": "Our DFT code; Quantum ESPRESSO 7.5 and the patched development version 8.0dev_s227 for the tuning; Wannier90 4.0.3", "run_in": "an optimally tuned hybrid with spin–orbit coupling", "in_general": "It is a PBE-based variant of Wing et al.'s hybrid (arXiv:2012.03278). Exact exchange has a share 1/ε∞ at long range. At short range it is tuned until removing an electron from a valence Wannier function costs its level's depth. Elements beyond Ni bring spin–orbit coupling. On 16 simple solids' measured cells, ours missed measured gaps by 0.13 eV on average, 0.4 at worst, allowing for omitted zero-point motion. Quantum ESPRESSO gives the energies, Wannier90 the function, pydefect the images' term and our DFT code the bands. Our own scripts find the share and the function's level and spread, and take spin–orbit coupling and off-mesh edges from a simpler hybrid.", "caveats": ["With r²SCAN's permittivity in place of a hybrid's, this version's gaps lay 0.1 eV under the published method's on average in 16 solids, and 0.3 eV under at most."]}, "notes": ["The crystal as relaxed in r²SCAN was calculated, with no atom moved, in a hybrid based on PBE whose share of exact exchange changes smoothly with the distance between electrons, from one value to another, and is half-way at 1.3 Å. That distance, set by a range parameter of 0.2 per bohr, is held fixed. Quantum ESPRESSO and Wannier90 tuned the share, and our DFT code gave the bands."], "caution": "Some of these results are doubtful; see the notes after them.", "values": {"band_gap_by_the_optimally_tuned_hybrid_in_eV": 5.83, "excess_of_the_least_direct_gap_over_the_band_gap_by_the_optimally_tuned_hybrid_in_eV": 0.25, "tuned_share_of_exact_exchange_at_short_range_in_%": 43.9, "spread_of_the_Wannier_function_that_it's_tuned_on_in_Å²": 1.68}, "structure": {"cell": {"a": 5.722, "c": 42.993}, "sites": [["Na", "6b", 0, 0, 0], ["Na", "12c", 0, 0, 0.1844], ["Sn", "12c", 0, 0, 0.1081], ["Cl", "6a", 0, 0, 0.25], ["F", "36f", 0.0434, 0.418, 0.3069]], "relaxed_in": "r²SCAN", "starting_structure": "a calculated one from the Materials Cloud three-dimensional crystals database, as copied in the data set Massive Atomic Diversity"}, "notes_on_the_results": {"notes": ["At long range the share is 34.9%, the inverse of the electronic permittivity, which by perturbation theory in r²SCAN is 2.86, the mean of the principal values 2.45, 3.07 and 3.07.", "The share at short range was tuned on a Wannier function of the topmost isolated valence bands (21 per formula unit). Of the functions nearest to Cl, which make up 44% of the levels near the valence top, it had the highest mean level in a first trial. Its centre is at Cl, and its spread is 1.68 Å². The functions nearest to Sn make up 51%, and tuning on one of them could move the gap by a few tenths of an eV or more.", "In exact theory, taking an electron out of the highest filled level costs just that level's depth. A solid's bands are too spread out to show whether a hybrid obeys this, so it is asked of the function. In a cell of 72 atoms, with 0.60 eV added for the hole's periodic images, taking the electron out cost 0.27 eV more than the depth at a share of 34%, and within 0.01 eV of the depth at a share of 44%. A straight line through those gives the tuned share, 43.9%. An error of a tenth in the images' term would move that by 2.2 points.", "Band gap in the tuned hybrid, with spin–orbit coupling: 5.83 eV, indirect, from the zone-boundary point k = (0, 0.5, 1) to a point near k = (0.33, 0.34, 0.01). The least direct gap is 6.07 eV, at a point near k = (0.27, 0.37, 0.93). Without the coupling the band gap is 5.84 eV. Here k is in the reciprocal axes of the conventional cell."]}, "run_times": {"this_calculation": ["Our DFT code, r²SCAN DFPT permittivity and Born charges with their ground state (24 atoms, 32 k-points, further k-points of its own for the field's response): 22 s on 16 vCPUs (AMD EPYC).", "pydefect, image-charge correction: 2 s on 4 vCPUs (Intel Xeon).", "Our DFT code, PBE-based global hybrid single point with band energies (24 atoms, 16 k-points, bands at 4 k-points): 53 s on 16 vCPUs (AMD EPYC).", "Our DFT code, range-separated hybrid single point (24 atoms, 16 k-points): 24 s on 16 vCPUs (AMD EPYC).", "Our DFT code, r²SCAN+SOC single point with band energies (24 atoms, 16 k-points, with a search for the band edges over many further k-points): 26 s on 16 vCPUs (Intel Xeon).", "Our DFT code, PBE-based global hybrid+SOC single point with band energies (24 atoms, 16 k-points, bands at 3 k-points): 6.1 min on 32 vCPUs (Intel Xeon)."]}}